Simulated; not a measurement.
{"formula": "SnGe3S4", "space_group": "Pm", "property": "band gap under pressure", "method": {"name": "r²SCAN+rVV10, from cells of slightly less and more volume with the shape and atoms relaxed, at 0 K", "program": "dft", "known_error": "In our tests of r²SCAN on nine mostly stiff crystals without moments, the gap's dE/d ln V was on average 1.0 eV from the measured one and its dE/dP 7 meV per GPa, though a soft crystal's error per GPa can be many times that."}, "notes": ["Its molecules, chains or layers are only weakly bound to one another, so the modulus, and any slope per GPa, is rough.", "The slopes leave out spin–orbit coupling, which can change them.", "The remaining notes are on the crystal's structure and ground state.", "The gap in r²SCAN+rVV10 is typically 20 to 30% too narrow, by our tests."], "caution": "Some of these results are doubtful; see the notes after them.", "structure": {"cell": {"a": 4.435, "b": 3.693, "c": 10.702, "beta": 90.09}, "sites": [["Sn", "1a", 0, 0, 0], ["Ge", "1a", 0.2444, 0, 0.5053], ["Ge", "1b", 0.5161, 0.5, 0.2643], ["Ge", "1b", 0.7485, 0.5, 0.7528], ["S", "1a", 0.3933, 0, 0.7275], ["S", "1a", 0.8722, 0, 0.2419], ["S", "1b", 0.4016, 0.5, 0.0423], ["S", "1b", 0.8897, 0.5, 0.5353]], "relaxed_in": "r²SCAN+rVV10", "starting_structure": "a calculated one from the Open Quantum Materials Database"}, "values": {"gap_slope_with_pressure_meV_per_GPa": -61.6, "gap_slope_with_log_volume_eV": 1.7, "least_direct_gap_slope_with_log_volume_eV": 0.99, "hydrostatic_bulk_modulus_GPa": 27.7}, "ground_state": {"method": "r²SCAN+rVV10", "program": "dft", "energy_above_hull_meV_per_atom": 27, "band_gap_eV": 1.23, "band_gap_with_spin_orbit_eV": 1.2, "magnetic_order": "none"}, "notes_on_the_results": {"notes": ["With 2% less and more volume (steps of 0.02 in ln V), and the shape and atoms relaxed, the pressure changes by +0.60 and −0.51 GPa, which is a bulk modulus of 27.7 GPa. Each 1% of volume changes a by 0.58%, b by −0.01% and c by 0.43%, and the angles too.", "The r²SCAN+rVV10 gap changes by −30 meV when squeezed and by +38 meV when stretched, so dE/d ln V is 1.70 eV and dE/dP is −61.6 meV per GPa.", "The least direct gap changes by −16 meV when squeezed and by +23 meV when stretched, so its dE/d ln V is 0.99 eV and its dE/dP is −35.9 meV per GPa.", "A slope of under 1 eV in the volume is within the method's error, so even its sign is unsure."]}, "run_times": {"this_property": ["r²SCAN+rVV10 relaxation in a fixed cell, 7 runs (8 atoms, 210 k-points): from 10 s (1 step) to 24 s (4 steps) on 16 vCPUs (AMD EPYC), summing to 2.1 min.", "r²SCAN+rVV10 single point with band energies, 3 runs (8 atoms, 60 k-points): from 18 s (bands at 60 k-points) to 19 s (bands at 59 k-points) on 4 vCPUs (AMD EPYC), summing to 56 s.", "Together these used 38 vCPU-minutes."]}}